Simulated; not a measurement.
{"formula": "Ca2Sn3", "space_group": "Cmce", "property": "Bader charges", "method": {"name": "r²SCAN, with Bader's analysis of the density", "program": "our DFT code", "known_error": "In our tests on over 100 crystals, our DFT code's and VASP's mean charges of an element differed by 0.01 e in the median, and by about 0.3 e at most, in perchlorates, where our DFT code's match a calculation with all the electrons."}, "notes": ["Sites are numbered by element in the order of the structure's list, and are given only where an element's atoms differ by 0.05 e or more.", "A Bader charge is not an oxidation state: in a salt it's usually smaller, and in an alloy it also counts how the atoms share the space.", "Our own script averages the atoms' charges, and gives any maximum of the density on a bond between two like atoms of a non-metal or metalloid to those atoms.", "Electrons between the atoms, as in an electride, count as an atom's unless the density has a maximum there.", "The values leave out spin–orbit coupling."], "structure": {"cell": {"a": 6.63, "b": 10.609, "c": 8.406}, "sites": [["Ca", "8f", 0, 0.1503, 0.3958], ["Sn", "4a", 0, 0, 0], ["Sn", "8e", 0.25, 0.3868, 0.25]], "relaxed_in": "r²SCAN", "starting_structure": "a calculated one from the Alexandria database"}, "values": {"mean_charges_e": {"Ca": 1.37, "Sn": -0.91}, "charges_of_unlike_sites_e": {"Sn1": -0.58, "Sn2": -1.08}, "mean_basin_volumes_Å3": {"Ca": 16.4, "Sn": 38.3}}, "ground_state": {"method": "r²SCAN", "program": "our DFT code", "energy_above_hull_meV_per_atom": 137, "magnetic_order": "none"}, "notes_on_the_results": {"notes": ["The remaining notes are on the crystal's structure and ground state.", "Another structure of this formula, one from Alexandria in space group P4/mbm, lies 84 meV per atom below the crystal."]}, "run_times": {"this_property": ["Our DFT code, r²SCAN single point with Bader charges (10 atoms, 320 k-points): 41 s on 4 vCPUs (Intel Xeon)."]}}